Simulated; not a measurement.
{"formula": "TmFe4B", "space_group": "P6/mmm", "property": "phonon-limited electrical resistivity", "method": {"name": "Harmonic phonons and their coupling to each spin's electrons by linear response in PBEsol, without spin–orbit coupling, and then the Boltzmann equation with the spins held in the ground state's order, whose result our own script scales to the converged plasma energies", "program": "our DFT code", "known_error": "It leaves out magnons and disorder of the spins, and in our tests it gave 0.24 to 0.79 times the measured resistivities of seven magnets that are ordered at 300 K, and Fe's current a polarisation of 21%, against 77% measured in a film (arXiv:2412.20531), but no crystal in those tests has 4f moments."}, "notes": ["The mesh of phonons stands for a supercell 14 Å wide.", "The resistivity that is given without an axis is the inverse of the conductivity's mean over directions, any mean free path is a mean too, and each plasma energy a root mean square.", "Magnons and disorder of the spins are left out. They add to the resistivity and mix the two spins' currents, the more so the nearer the ordering temperature is, which isn't calculated here. The 4f electrons of Tm are held in the core, so their moments neither scatter the carriers here nor count in telling which spin is the majority.", "A magnet's phonons are interpolated plainly, with no correction from the mesh for the Fermi surface, which can put λ a fifth or more off.", "These numbers are for spins that are held in order, which can itself make directions differ. If the real crystal orders only below 300 K, or not at all, then at 300 K its current isn't polarised, and any disordered moments may scatter more than the phonons do.", "It's in PBEsol since we don't run r²SCAN's linear response on magnets.", "The remaining notes are on the crystal's structure and ground state.", "Tm is calculated as trivalent, with its 4f electrons held in the core, so their moment and levels are left out. Its PAW file is pslibrary's, regenerated with an added f projector that was set by agreement with VASP.", "r²SCAN puts the magnetic metals Cr, Fe and Co too low in energy beside many of their compounds, so one that has been made can seem unstable, most of all where that element is among its competing phases.", "r²SCAN can give a metal moments that are too large, or that the real one lacks, and can choose the wrong order."], "caution": "Some of these results are doubtful; see the notes after them.", "values": {"resistivity_300K_microohm_cm": 32, "resistivity_by_axis_300K_microohm_cm": {"a": 35, "c": 27}, "current_weighted_mean_free_path_300K_nm": 6.0, "currents_spin_polarisation_towards_the_majority_percent": 70, "largest_size_of_that_polarisation_along_any_direction_percent": 83, "carriers_by_spin": {"majority": {"plasma_energy_eV": 2.8, "states_at_fermi_level_per_eV_per_atom": 0.32, "electron_phonon_coupling_lambda": 0.23, "transport_electron_phonon_coupling": 0.26}, "minority": {"plasma_energy_eV": 1.9, "states_at_fermi_level_per_eV_per_atom": 0.48, "electron_phonon_coupling_lambda": 0.65, "transport_electron_phonon_coupling": 0.66}}}, "structure": {"cell": {"a": 5.026, "c": 7.032}, "sites": [["Tm", "1a", 0, 0, 0], ["Tm", "1b", 0, 0, 0.5], ["Fe", "2c", "1/3", "2/3", 0], ["Fe", "6i", 0.5, 0, 0.285], ["B", "2d", "1/3", "2/3", 0.5]], "relaxed_in": "r²SCAN", "starting_structure": "a calculated one from the Materials Project"}, "ground_state": {"method": "r²SCAN", "program": "our DFT code", "energy_above_hull_meV_per_atom": 21, "magnetic_order_without_4f_moments": "ferromagnetic"}, "notes_on_the_results": {"notes": ["The values aren't for the structure given, but for the one to which it relaxes again in PBEsol, where its volume is 5.3% smaller. The moments within its atoms' spheres are 25% below the ground state's, and its net moment is 6.91 μB per formula unit, against the ground state's 8.37.", "The current is shared between the spins by Ziman's formula, as if only phonons scattered, and no collision flipped a spin. Its polarisation is then +70% in the mean over directions, and runs from +62% to +83% with the direction.", "Any mean free path isn't scaled to the converged plasma energies, and its convergence wasn't checked. With an eighth of the points on the mesh for the Fermi surface, the resistivity differs by up to 12%. For a spin that carries much of the current, the density of states on the mesh for the Fermi surface is 5% below the converged one, so λ is probably about as much too low. The phonons' own mesh wasn't refined. At q = (0.5, 0, 0) and q = (0.5, 0, 0.5) in the reciprocal axes of the cell that is given, where a distortion would double the primitive cell, the phonons are merely interpolated, so an instability there could be missed."]}, "run_times": {"this_property": ["Our DFT code, PBEsol single point, 2 runs (12 atoms, spin-polarised): 14 s (100 k-points) and 68 s (700 k-points) on 4 vCPUs (Intel Xeon).", "Our DFT code, PBEsol relaxation (12 atoms, 384 k-points, spin-polarised, 9 steps): 41 s on 16 vCPUs (AMD EPYC).", "Our DFT code, PBEsol DFPT electron–phonon coupling with its ground state and Boltzmann resistivity (12 atoms, 144 k-points, 18-point q-mesh, 3,888-point fine k- and q-mesh, spin-polarised): 75 min on 60 vCPUs (Intel Xeon).", "Together these used 75 vCPU-hours."]}}